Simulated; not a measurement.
{"formula": "C6H4AgN3O3", "space_group": "P-1", "property": "orbital make-up of the electronic states", "method": {"name": "r²SCAN+rVV10, with Löwdin's projections of the states", "program": "our DFT code", "known_error": "In our tests on 61 crystals, our DFT code and VASP agreed within 0.05 eV on a centre and 1 point on a share nine times in ten, but another choice of orbitals often changes a share by 10 to 60% of itself, and typically moves a centre by 0.1 eV, or by 0.3 for an early metal's d and 0.7 for a metal's p."}, "notes": ["Our DFT code projects the states on free atoms' orbitals, made orthogonal by Löwdin's method, and our own script averages over energy, so counts and shares are approximate.", "A shell's centre is the mean energy of the middle 80% of its filled states, over all its element's atoms, and its marks are the means around their 10% and 90% points. Its count includes its share of the bonds, so a formally empty shell has one too.", "What a shell has below the lowest energy that is counted, as in the 2s bands of N, O and F, is left out, so its count can be short.", "Energies are from the valence-band top, and states are counted down to −12 eV. A shell may have gaps between its marks, so its centre is a mean and needn't be a level. Weight in a distant band can pull a mark far out, and the centre too.", "The shares of the highest filled and the lowest empty state are means over any states that are degenerate with them. Those within 0.3 eV can differ, since a flatter band nearby can outweigh that state.", "The rest of the states lies in shells that aren't named, such as most elements' outer s, or in no orbital, as between the atoms. Most metals' empty p shells aren't projected on, so their neighbours' counts and shares take in part of that weight.", "The remaining notes are on the crystal's structure and ground state.", "r²SCAN+rVV10 puts Cu's and Ag's filled d levels too high, so such a compound's gap is typically 0.6 to 1.1 eV too narrow, and can close."], "values": {"filled_shells": {"Ag 4d": {"electrons_per_atom": 9.8, "centre_eV": -1.77, "lower_mark_eV": -3.3, "upper_mark_eV": -0.5}, "C 2p": {"electrons_per_atom": 2.2, "centre_eV": -5.89, "lower_mark_eV": -9.4, "upper_mark_eV": -1.8}, "O 2p": {"electrons_per_atom": 4.7, "centre_eV": -3.76, "lower_mark_eV": -7.5, "upper_mark_eV": -1.0}, "N 2p": {"electrons_per_atom": 3.6, "centre_eV": -4.92, "lower_mark_eV": -9.4, "upper_mark_eV": -1.4}, "H 1s": {"electrons_per_atom": 0.6, "centre_eV": -7.17, "lower_mark_eV": -9.9, "upper_mark_eV": -4.0}}, "shares_within_0.3_eV_of_the_valence_band_top_percent": {"Ag 4d": 49, "O 2p": 25, "N 2p": 11, "C 2p": 8, "H 1s": 1, "the rest": 6}, "shares_within_0.3_eV_of_the_conduction_band_bottom_percent": {"C 2p": 44, "N 2p": 41, "O 2p": 7, "Ag 4d": 2, "the rest": 6}, "shares_of_the_highest_filled_state_percent": {"Ag 4d": 47, "O 2p": 28, "N 2p": 10, "C 2p": 9, "the rest": 5}, "shares_of_the_lowest_empty_state_percent": {"N 2p": 49, "C 2p": 35, "O 2p": 5, "Ag 4d": 2, "the rest": 8}}, "structure": {"cell": {"a": 4.945, "b": 6.218, "c": 10.696, "alpha": 85.33, "beta": 87.12, "gamma": 85.49}, "sites": [["Ag", "2i", 0.1689, 0.1727, 0.0357], ["C", "2i", 0.1413, 0.7695, 0.7005], ["C", "2i", 0.2721, 0.676, 0.142], ["C", "2i", 0.3102, 0.8228, 0.7915], ["C", "2i", 0.394, 0.4501, 0.684], ["C", "2i", 0.4595, 0.2575, 0.6096], ["C", "2i", 0.4562, 0.5093, 0.2134], ["O", "2i", 0.0483, 0.6193, 0.112], ["O", "2i", 0.3173, 0.8478, 0.3834], ["O", "2i", 0.3733, 0.853, 0.1108], ["N", "2i", 0.1905, 0.5877, 0.644], ["N", "2i", 0.2664, 0.2147, 0.535], ["N", "2i", 0.4911, 0.3167, 0.1653], ["H", "2i", 0.0295, 0.1203, 0.3276], ["H", "2i", 0.0856, 0.3031, 0.5356], ["H", "2i", 0.293, 0.9817, 0.8273], ["H", "2i", 0.2924, 0.0837, 0.4824]], "relaxed_in": "r²SCAN+rVV10", "starting_structure": "a measured one from the Crystallography Open Database"}, "ground_state": {"method": "r²SCAN+rVV10", "program": "our DFT code", "energy_above_hull_meV_per_atom": 225, "magnetic_order": "none"}, "notes_on_the_results": {"notes": ["The remaining notes are on the crystal's structure and ground state.", "Its volume ends 5% smaller than in the measured structure from which it began. The calculation leaves out thermal and zero-point expansion."]}, "run_times": {"this_property": ["Our DFT code, r²SCAN+rVV10 single point with density of states (34 atoms, 60 k-points, 594-point k-mesh for the density of states): 69 s on 16 vCPUs (AMD EPYC)."]}}